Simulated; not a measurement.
{"material": "amorphous SiO₂/largely crystalline HfO₂ with an oxide layer of 50% Gd and 50% Sm, at 3.6×10¹⁴ cations/cm²", "family": "thinner and thicker dipole layers between amorphous silica and largely crystalline hafnia", "design": {"dopant": "Sm", "codopant": "Gd", "share": 50, "cations": 4}, "added_cations_1e14_per_cm2": {"Gd": 1.81, "Sm": 1.81}, "method": "Learned potentials made this structure. NEP89 quenched the two films, and PET-MAD relaxed them, and then, with every mass set to 25 u, melted the middle of the stack at 5000 K, held it at 3200 K for 4.5 ps, cooled it to 1400 K in 9 ps and then to 100 K, and relaxed it. r²SCAN in VASP at 420 eV (PAW, Γ point, dipole correction) then relaxed it for up to 12 steps, towards 0.12 eV/Å. Atoms tagged 0 stayed where the potentials put them, and those tagged 2 moved as one body. A threshold shift is the vacuum step of a blank, which is the same stack with a layer of HfO₂, less this stack's. The learned potential is poor for open 4f shells, so it melted Y in place of Gd, and only the DFT relaxation tells the two apart. There Gd is trivalent, with its 4f electrons held in the core, so their levels are left out of the gap. The learned potential is poor for open 4f shells, so it melted Y in place of Sm, and only the DFT relaxation tells the two apart. There Sm is trivalent, with its 4f electrons held in the core, so their levels are left out of the gap. Our DFT code has no PAW file of Eu, Gd or Yb with 4f in the core, so VASP calculated these cells. The undoped ones are our DFT code's. The blank's layer has as many cations as this one. What HSE06 adds to the blank is taken from a blank with eight. No cell was tested for whether bonds still join the silica to the hafnia.", "check_against_measurements": "At this dose the method failed its check. With La, Al and Y, mean shifts from the blank were 0.165 V off, where predicting no shift gives 0.166, though the three came out in the measured order. From the stack with no layer, which wasn't the check's zero, they were 0.05 V off. The measured values were interpolated or scaled from other doses, and the other elements and quantities are unchecked at this one. Measured with Gd alone, in other stacks: about −0.35 V from a cap of unknown dose, though +0.11 V without the gate's silicon overlayer (Caraveo-Frescas et al., Applied Physics Letters, 2012). No measured shift was compared for Sm.", "limits": "There is no silicon channel, gate metal or fixed charge, and the layer was put at the interface by hand. The potentials have no explicit long-range electrostatics. PET-MAD's energies favour large dipoles more than r²SCAN's do, so it probably exaggerates differences between layers. The slab's free faces can set its gap. The melt's height is fixed by an assumed volume for each oxide, which the added thickness mostly repeats.", "note": "This is one small glass. Its step scatters from glass to glass by 0.6 to 1.2 V, depending on the layer, so only the mean of many is a prediction. A state's shares are of its weight inside VASP's PAW spheres, and another division would give other shares.", "caution": "Some of these results are doubtful; see the notes after them.", "zero_of_the_shifts": "The blank only adds HfO₂ to HfO₂, which should shift nothing, yet its vacuum step lies 0.21 ± 0.05 V from that of the stack with no layer, for an unknown cause. So the zero of these shifts is unsure by about that much, and those from the blank were mostly more negative than the measured ones.", "threshold_shift_of_all_cells_V": {"mean": -0.301, "standard_error": 0.076, "cells": 128, "mean_from_the_stack_with_no_layer": -0.088}, "r2SCAN": {"vacuum_step_hafnia_less_silica_eV": -1.318, "slab_gap_eV": 4.033, "highest_filled_state_shares": {"Si": 0.01, "O": 0.93, "Hf": 0.02, "Sm": 0.03, "Gd": 0.02}, "lowest_empty_state_shares": {"Si": 0.02, "O": 0.15, "Hf": 0.2, "Sm": 0.59, "Gd": 0.05}, "threshold_shift_V": -0.489, "largest_force_left_eV_per_angstrom": 0.125, "dopants": {"Gd": {"effective_coordination_number": 5.68, "oxygen_bond_angstrom": 2.311, "share_of_its_oxygens_on_Si": 0.42, "share_of_its_oxygens_on_Hf": 0.58}, "Sm": {"effective_coordination_number": 4.99, "oxygen_bond_angstrom": 2.345, "share_of_its_oxygens_on_Si": 0.45, "share_of_its_oxygens_on_Hf": 0.73}}, "Si_O_Si_bridges": 45, "oxygens_on_one_Si": 6, "O_O_bonds": 0}, "structure_from_the_learned_potentials": {"cell_angstrom": [10.5, 10.5, 28.0], "elements": "Si O O Si O O Si O O O O O O O O O O O Si Si O Si O O O O Si Si O O Si O O Si Si O Si O Si Si O O O O Si Si O O O O O O O Si Si O O O Si Si Si O O Si O O O Si O O O Si O Hf Hf O Hf O O O Hf O O Hf O O O O O O Hf Hf Hf O O O O Hf O Hf Hf O O Hf Hf O O Hf O Hf Hf O Hf O Hf O Hf O O O O O Hf O O Hf O O O Hf O O O O O O O O O O O Hf O Hf Sm Sm O Gd O Gd O O O O", "tags": "1101100101110010011011110110010001000101000001111001001000110110100010101112221221122122211212112222111212211222211211112211221211212112212211121111111111", "positions_angstrom": [[3.86, 9.871, 11.574], [3.43, 6.553, 10.026], [6.627, 9.704, 5.498], [9.035, 1.918, 11.904], [7.143, 6.278, 12.36], [6.718, 4.893, 7.692], [4.509, 2.993, 8.405], [5.882, 2.93, 9.256], [7.6, 8.615, 7.79], [10.388, 0.991, 12.29], [3.955, 6.874, 14.937], [6.636, 9.351, 10.303], [5.556, 5.339, 5.355], [1.045, 4.351, 6.016], [3.907, 9.8, 9.958], [8.348, 3.036, 8.355], [1.243, 9.675, 5.629], [7.572, 4.62, 10.293], [3.332, 6.77, 11.639], [0.204, 8.68, 6.406], [3.695, 8.3, 12.03], [6.803, 10.179, 11.725], [2.583, 0.202, 12.168], [0.539, 7.45, 10.093], [4.457, 6.346, 7.474], [7.791, 0.949, 11.432], [4.529, 5.471, 14.211], [7.862, 9.688, 6.575], [9.864, 2.401, 6.318], [0.925, 4.75, 10.324], [4.021, 10.445, 8.515], [7.293, 3.114, 5.907], [2.915, 6.08, 5.382], [0.613, 3.188, 9.97], [3.371, 5.82, 8.537], [4.822, 3.277, 6.826], [7.117, 3.914, 8.936], [9.672, 2.776, 10.62], [1.555, 5.878, 6.271], [7.956, 6.001, 11.05], [3.652, 4.265, 8.955], [3.831, 10.454, 5.394], [1.917, 5.953, 7.852], [3.85, 1.557, 8.604], [6.113, 4.17, 6.353], [1.243, 0.749, 11.411], [7.862, 7.046, 9.824], [1.716, 6.454, 12.142], [5.223, 0.108, 12.045], [1.891, 1.73, 6.247], [5.171, 9.845, 7.533], [1.65, 2.161, 10.696], [8.015, 0.734, 7.064], [0.844, 2.901, 6.752], [0.513, 6.14, 11.016], [9.223, 9.119, 5.897], [2.683, 10.059, 7.679], [0.941, 3.118, 8.365], [0.147, 8.944, 9.594], [7.749, 8.595, 9.416], [2.395, 0.167, 6.192], [4.106, 5.738, 12.618], [7.258, 9.358, 13.006], [8.362, 2.306, 6.884], [1.007, 10.098, 10.284], [4.749, 7.971, 5.476], [0.517, 7.113, 6.014], [4.431, 6.442, 5.86], [9.119, 9.302, 9.908], [0.293, 8.938, 8.012], [8.417, 2.834, 13.075], [5.069, 9.499, 5.934], [0.028, 9.109, 16.8], [6.359, 2.31, 18.496], [9.383, 0.381, 16.943], [3.743, 9.103, 20.826], [4.86, 7.354, 21.114], [6.226, 0.352, 22.587], [2.785, 9.123, 16.788], [3.742, 5.608, 20.826], [4.858, 0.353, 21.112], [7.607, 7.07, 18.282], [5.979, 4.815, 14.4], [7.524, 9.097, 22.215], [3.743, 2.106, 20.824], [4.94, 5.58, 17.077], [8.994, 5.6, 20.826], [6.27, 2.098, 20.628], [8.668, 0.347, 22.637], [0.11, 2.109, 16.923], [9.264, 7.438, 16.856], [2.275, 9.102, 22.219], [1.12, 5.658, 18.505], [3.419, 3.855, 22.638], [2.431, 7.362, 18.694], [5.034, 3.835, 19.033], [8.668, 3.846, 22.636], [4.858, 3.856, 21.112], [8.673, 7.349, 22.643], [7.52, 2.097, 22.213], [4.073, 0.21, 16.958], [8.252, 0.66, 15.312], [2.515, 0.293, 18.73], [2.273, 2.104, 22.214], [3.783, 7.32, 17.123], [0.977, 3.854, 22.588], [8.995, 9.097, 20.826], [1.322, 9.122, 18.468], [10.387, 7.454, 18.91], [10.112, 7.349, 21.118], [10.108, 3.849, 21.113], [1.024, 9.092, 20.635], [7.523, 5.598, 22.215], [10.422, 0.317, 18.905], [6.514, 8.832, 18.517], [3.424, 7.356, 22.645], [1.454, 2.029, 18.484], [8.016, 9.418, 17.376], [5.552, 2.789, 16.729], [5.443, 0.371, 18.649], [6.271, 9.095, 20.631], [6.231, 7.349, 22.588], [3.77, 3.846, 16.853], [7.74, 7.401, 15.541], [6.227, 3.852, 22.586], [2.272, 5.604, 22.218], [9.968, 5.527, 17.302], [1.02, 2.097, 20.63], [7.585, 4.075, 18.538], [9.2, 3.614, 17.391], [6.271, 5.599, 20.63], [2.208, 5.89, 16.717], [1.021, 5.598, 20.632], [10.468, 3.766, 19.047], [3.404, 4.386, 14.853], [3.419, 0.355, 22.637], [8.992, 2.096, 20.822], [5.266, 0.478, 15.414], [0.981, 7.348, 22.594], [0.977, 0.354, 22.588], [8.142, 1.759, 17.819], [6.272, 5.58, 18.566], [5.086, 7.34, 19.001], [10.109, 0.348, 21.113], [1.687, 6.14, 14.64], [7.004, 2.47, 14.786], [10.199, 6.648, 15.013], [6.819, 9.42, 15.084], [5.337, 8.771, 16.91], [8.113, 5.739, 14.19], [8.346, 3.948, 15.632], [9.54, 5.947, 11.667], [2.376, 3.918, 18.373], [2.974, 1.943, 16.869]]}, "structure_after_r2SCAN": {"cell_angstrom": [10.5, 10.5, 28.0], "elements": "Si O O Si O O Si O O O O O O O O O O O Si Si O Si O O O O Si Si O O Si O O Si Si O Si O Si Si O O O O Si Si O O O O O O O Si Si O O O Si Si Si O O Si O O O Si O O O Si O Hf Hf O Hf O O O Hf O O Hf O O O O O O Hf Hf Hf O O O O Hf O Hf Hf O O Hf Hf O O Hf O Hf Hf O Hf O Hf O Hf O O O O O Hf O O Hf O O O Hf O O O O O O O O O O O Hf O Hf Sm Sm O Gd O Gd O O O O", "tags": "1101100101110010011011110110010001000101000001111001001000110110100010101112221221122122211212112222111212211222211211112211221211212112212211121111111111", "positions_angstrom": [[3.919, 9.843, 11.581], [3.478, 6.58, 9.987], [6.627, 9.704, 5.498], [9.167, 1.973, 11.907], [7.161, 6.252, 12.393], [6.718, 4.893, 7.692], [4.509, 2.993, 8.405], [5.88, 2.94, 9.266], [7.6, 8.615, 7.79], [10.464, 0.976, 12.268], [4.308, 6.655, 14.828], [6.688, 9.625, 10.158], [5.556, 5.339, 5.355], [1.045, 4.351, 6.016], [3.931, 9.802, 9.963], [8.348, 3.036, 8.355], [1.243, 9.675, 5.629], [7.602, 4.668, 10.257], [3.396, 6.744, 11.596], [0.204, 8.68, 6.406], [3.785, 8.261, 12.018], [6.853, 10.243, 11.675], [2.638, 0.164, 12.182], [0.538, 7.406, 10.02], [4.457, 6.346, 7.474], [7.782, 1.103, 11.654], [4.781, 5.249, 14.051], [7.862, 9.688, 6.575], [9.864, 2.401, 6.318], [0.962, 4.71, 10.364], [4.021, 10.445, 8.515], [7.293, 3.114, 5.907], [2.915, 6.08, 5.382], [0.679, 3.157, 9.96], [3.371, 5.82, 8.537], [4.822, 3.277, 6.826], [7.117, 3.914, 8.936], [9.73, 2.706, 10.539], [1.555, 5.878, 6.271], [7.93, 6.049, 11.047], [3.652, 4.265, 8.955], [3.831, 10.454, 5.394], [1.917, 5.953, 7.852], [3.85, 1.557, 8.604], [6.113, 4.17, 6.353], [1.316, 0.709, 11.397], [7.737, 7.148, 9.889], [1.772, 6.476, 12.056], [5.274, 0.095, 12.055], [1.891, 1.73, 6.247], [5.171, 9.845, 7.533], [1.719, 2.12, 10.672], [8.015, 0.734, 7.064], [0.844, 2.901, 6.752], [0.534, 6.13, 10.984], [9.223, 9.119, 5.897], [2.683, 10.059, 7.679], [0.941, 3.118, 8.365], [0.172, 8.922, 9.591], [7.75, 8.675, 9.408], [2.395, 0.167, 6.192], [4.125, 5.63, 12.53], [7.382, 9.242, 12.771], [8.362, 2.306, 6.884], [1.069, 10.035, 10.302], [4.749, 7.971, 5.476], [0.517, 7.113, 6.014], [4.431, 6.442, 5.86], [9.153, 9.301, 9.924], [0.293, 8.938, 8.012], [8.752, 3.033, 13.032], [5.069, 9.499, 5.934], [0.318, 8.868, 16.592], [6.674, 2.068, 18.294], [9.679, 0.141, 16.699], [4.083, 8.866, 20.592], [5.2, 7.118, 20.881], [6.565, 0.115, 22.353], [3.09, 8.862, 16.596], [4.081, 5.371, 20.592], [5.198, 0.116, 20.878], [7.921, 6.837, 18.093], [6.199, 4.522, 14.134], [7.864, 8.86, 21.981], [4.083, 1.868, 20.59], [5.274, 5.339, 16.884], [9.333, 5.364, 20.592], [6.609, 1.86, 20.394], [9.008, 0.11, 22.403], [0.391, 1.873, 16.698], [9.56, 7.182, 16.663], [2.615, 8.865, 21.985], [1.426, 5.408, 18.303], [3.759, 3.618, 22.404], [2.735, 7.131, 18.5], [5.344, 3.607, 18.811], [9.008, 3.609, 22.402], [5.198, 3.619, 20.878], [9.013, 7.112, 22.409], [7.86, 1.86, 21.979], [4.35, -0.035, 16.797], [8.564, 0.388, 15.073], [2.815, 0.045, 18.494], [2.612, 1.867, 21.98], [4.117, 7.083, 16.968], [1.316, 3.617, 22.354], [9.334, 8.86, 20.592], [1.623, 8.874, 18.241], [10.703, 7.209, 18.688], [10.452, 7.112, 20.884], [10.448, 3.612, 20.879], [1.363, 8.855, 20.401], [7.863, 5.361, 21.981], [10.737, 0.085, 18.678], [6.834, 8.589, 18.31], [3.764, 7.119, 22.411], [1.747, 1.782, 18.254], [8.319, 9.188, 17.174], [5.826, 2.553, 16.564], [5.735, 0.139, 18.467], [6.611, 8.858, 20.397], [6.571, 7.112, 22.355], [4.065, 3.638, 16.731], [8.009, 7.101, 15.397], [6.566, 3.615, 22.353], [2.612, 5.367, 21.984], [10.282, 5.26, 17.104], [1.359, 1.86, 20.396], [7.897, 3.803, 18.397], [9.48, 3.356, 17.214], [6.61, 5.362, 20.396], [2.569, 5.611, 16.584], [1.361, 5.361, 20.399], [10.776, 3.511, 18.833], [3.699, 4.143, 14.718], [3.758, 0.118, 22.403], [9.332, 1.859, 20.589], [5.556, 0.25, 15.26], [1.321, 7.111, 22.36], [1.317, 0.117, 22.354], [8.425, 1.492, 17.588], [6.62, 5.333, 18.35], [5.419, 7.086, 18.786], [10.448, 0.111, 20.879], [1.968, 5.885, 14.472], [7.101, 2.204, 14.602], [10.447, 6.431, 14.867], [7.112, 9.127, 14.902], [5.626, 8.552, 16.742], [8.414, 5.39, 14.001], [8.462, 3.721, 15.587], [9.545, 5.967, 11.613], [2.668, 3.666, 18.213], [3.281, 1.723, 16.697]]}, "notes_on_the_results": {"known_limit": "Where our DFT code holds a lanthanide's 4f shell in the core, it uses pslibrary's PAW files with an added f projector. That projector was set by agreement with VASP, so a repeat in VASP isn't wholly independent. "}, "run_times": ["melt and quench of 2 cells with the learned potential PET-MAD, 64 runs (154 atoms): 2,703 to 4,880 s each on 4 vCPUs (AMD EPYC).", "r²SCAN relaxation in VASP, 128 runs (154 atoms): 825 to 3,685 s each on 16 vCPUs (AMD EPYC, Intel Xeon).", "HSE06 single point in VASP, 4 runs (154 atoms): 1,452 to 1,565 s each on 16 vCPUs (AMD EPYC)."]}